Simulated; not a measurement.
{"formula": "Pt7SnGe2", "space_group": "I4/mmm", "property": "orbital make-up of the electronic states", "method": {"name": "r²SCAN, with Löwdin's projections of the states", "program": "our DFT code", "known_error": "In our tests on 61 crystals, our DFT code and VASP agreed within 0.05 eV on a centre and 1 point on a share nine times in ten, but another choice of orbitals often changes a share by 10 to 60% of itself, and typically moves a centre by 0.1 eV, or by 0.3 for an early metal's d and 0.7 for a metal's p."}, "notes": ["Our DFT code projects the states on free atoms' orbitals, made orthogonal by Löwdin's method, and our own script averages over energy, so counts and shares are approximate.", "A shell's centre is the mean energy of the middle 80% of its filled states, over all its element's atoms, and its marks are the means around their 10% and 90% points. Its count includes its share of the bonds, so a formally empty shell has one too.", "Energies are from the Fermi level, and states are counted down to −12 eV, or −17 for Sn 5s, Sn 5p, Ge 4s and Ge 4p. A shell may have gaps between its marks, so its centre is a mean and needn't be a level. Weight in a distant band can pull a mark far out, and the centre too.", "Densities of states are of both spins, and are converged to about 5%, except beside narrow peaks and in dips. Those at the Fermi level are averaged over about 0.1 eV, so beside a steep edge they take in its tail.", "The rest of the states lies in shells that aren't named, such as most elements' outer s, or in no orbital, as between the atoms. Most metals' empty p shells aren't projected on, so their neighbours' counts and shares take in part of that weight.", "These states are calculated without spin–orbit coupling, which would split Pt 5d and Sn 5p."], "values": {"filled_shells": {"Pt 5d": {"electrons_per_atom": 9.0, "centre_eV": -3.58, "lower_mark_eV": -6.0, "upper_mark_eV": -1.5}, "Sn 5s": {"electrons_per_atom": 1.4, "centre_eV": -8.55, "lower_mark_eV": -10.4, "upper_mark_eV": -1.6}, "Sn 5p": {"electrons_per_atom": 2.5, "centre_eV": -5.19, "lower_mark_eV": -7.6, "upper_mark_eV": -1.5}, "Ge 4s": {"electrons_per_atom": 1.4, "centre_eV": -10.33, "lower_mark_eV": -11.7, "upper_mark_eV": -3.5}, "Ge 4p": {"electrons_per_atom": 2.8, "centre_eV": -5.17, "lower_mark_eV": -7.3, "upper_mark_eV": -1.4}}, "states_at_the_fermi_level_per_eV_per_atom": 0.33, "mean_states_per_eV_per_atom_in_ranges_from_the_fermi_level": {"−1.5 to 0 eV": 0.5, "−0.3 to 0 eV": 0.35, "0 to 0.3 eV": 0.29, "0 to 1.5 eV": 0.36}, "shares_at_the_fermi_level_percent": {"Pt 5d": 57, "Ge 4p": 15, "Sn 5p": 6, "Ge 4s": 4, "Sn 5s": 3, "the rest": 15}, "states_at_the_fermi_level_per_eV_per_atom_of_its_element": {"Pt 5d": 0.27, "Sn 5s": 0.1, "Sn 5p": 0.2, "Ge 4s": 0.062, "Ge 4p": 0.24}}, "structure": {"cell": {"a": 4.023, "c": 20.309}, "sites": [["Pt", "2a", 0, 0, 0], ["Pt", "4d", 0, 0.5, 0.25], ["Pt", "8g", 0, 0.5, 0.1006], ["Sn", "2b", 0, 0, 0.5], ["Ge", "4e", 0, 0, 0.1743]], "relaxed_in": "r²SCAN", "starting_structure": "a calculated one from the Alexandria database"}, "ground_state": {"method": "r²SCAN", "program": "our DFT code", "energy_above_hull_meV_per_atom": 18, "magnetic_order": "none"}, "notes_on_the_results": {"notes": ["Within 1.5 eV of the Fermi level the density of states, per eV and atom and averaged over about 0.1 eV, is highest (0.74) at the lower end of that range. Within 1.5 eV of the Fermi level it is lowest (0.20) at +0.40 eV."]}, "run_times": {"this_property": ["Our DFT code, r²SCAN single point with density of states (10 atoms, 9×9×9 k-mesh, 17×17×17 k-mesh for the density of states): 40 s on 16 vCPUs (AMD EPYC)."]}}